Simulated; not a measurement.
{"formula": "Na2Ni(PO4)F", "space_group": "P2_1/c", "property": "magnetic ground state among collinear orders", "method": {"name": "r²SCAN+U (U = 2.4 eV on Ni)", "program": "dft", "known_error": "On oxides and halides with a U in our tests, it told rightly whether a magnet has a net moment or is an antiferromagnet in 158 of 184, missed measured ordered moments by 0.3 μB on average, and gave an order to 10 of 11 that really have none. Its competing phases and elements may have used any of our builds. Put on one zero, their energies agreed within 0.13 meV per atom in nine of ten, but about one magnetic run in fifty ended in another state."}, "notes": ["The moments are spins alone, and a site's is that within a sphere whose radius is about 0.4 of its atom's shortest bond.", "A label such as Ni1 counts that element's sites, in the structure's order.", "In our tests on oxides of divalent Mn or Ni, the gap in r²SCAN with a U was mostly too narrow, by up to 1.8 eV."], "caution": "Some of these results are doubtful; see the notes after them.", "values": {"magnetic_order": "ferromagnetic", "kind_of_order_is_decided_in_this_method": false, "net_moment_μB_per_formula_unit": 2.0, "magnetisation_T": 0.23, "site_moments_μB": {"Ni1": 1.73, "Ni2": 1.73, "O1": 0.03, "O4": 0.06, "O5": 0.06, "O8": 0.03, "F1": 0.06, "F2": 0.06}, "list_of_orders": [{"order": "spins opposed in none of the Ni1–Ni2 pairs at 2.82 Å, all of the Ni2–Ni2 pairs at 4.72 Å, none of the Ni1–Ni1 pairs at 4.86 Å and all of the Ni2–Ni2 pairs at 6.86 Å", "energy_meV_per_magnetic_atom": 0.0}, {"order": "spins opposed in none of the Ni1–Ni2 pairs at 2.82 Å, all of the Ni2–Ni2 pairs at 4.72 Å, none of the Ni1–Ni1 pairs at 4.86 Å and none of the Ni2–Ni2 pairs at 6.86 Å", "energy_meV_per_magnetic_atom": 0.0}, {"order": "spins opposed in none of the Ni1–Ni2 pairs at 2.82 Å, none of the Ni2–Ni2 pairs at 4.72 Å, none of the Ni1–Ni1 pairs at 4.86 Å and all of the Ni2–Ni2 pairs at 6.86 Å", "energy_meV_per_magnetic_atom": 0.0}, {"order": "parallel spins", "energy_meV_per_magnetic_atom": 0}, {"order": "spins opposed in all of the Ni1–Ni2 pairs at 2.82 Å, all of the Ni2–Ni2 pairs at 4.72 Å, all of the Ni1–Ni1 pairs at 4.86 Å and none of the Ni2–Ni2 pairs at 6.86 Å", "energy_meV_per_magnetic_atom": 2.7}]}, "structure": {"cell": {"a": 13.445, "b": 5.18, "c": 13.702, "beta": 120.53}, "sites": [["Na", "4e", 0.0818, 0.2282, 0.4129], ["Na", "4e", 0.1709, 0.737, 0.0806], ["Na", "4e", 0.3294, 0.2378, 0.6606], ["Na", "4e", 0.418, 0.74, 0.5811], ["Ni", "4e", 0.1769, 0.7141, 0.352], ["Ni", "4e", 0.3228, 0.2218, 0.9252], ["P", "4e", 0.0881, 0.1996, 0.177], ["P", "4e", 0.4116, 0.7066, 0.8383], ["O", "4e", 0.0418, 0.7368, 0.879], ["O", "4e", 0.1071, 0.5952, 0.7006], ["O", "4e", 0.132, 0.2141, 0.5993], ["O", "4e", 0.1533, 0.1588, 0.7929], ["O", "4e", 0.3454, 0.6491, 0.3875], ["O", "4e", 0.3678, 0.7122, 0.2162], ["O", "4e", 0.3935, 0.0881, 0.3449], ["O", "4e", 0.4587, 0.2288, 0.0886], ["F", "4e", 0.2477, 0.0046, 1], ["F", "4e", 0.2526, 0.5055, 0.9717]], "relaxed_in": "r²SCAN+U (U = 2.4 eV on Ni)", "starting_structure": "a measured one from the Crystallography Open Database"}, "ground_state": {"method": "r²SCAN+U", "program": "dft", "energy_above_hull_meV_per_atom": 0}, "notes_on_the_results": {"notes": ["By their coarse meshes of k-points, the list's energies can be several meV off.", "The magnetic order is undecided, since the lowest states are too close to rank with confidence. One of them has opposed spins and no net moment, and the values are for another.", "This is the lowest state found from 58 collinear starts. The list's distances and energies, per Ni, are from rougher runs with fewer k-points, on the structure relaxed from parallel spins. With the full k-points, and relaxed only where that promised a gain, the best other state lies within 0.1 meV per Ni of it. The gap depends on the order: in r²SCAN+U and on the same k-points, another state, with opposed spins and no net moment, has a gap that is 0.09 eV wider. In the rougher runs, an opposed order at +2.7 meV per Ni has a gap in r²SCAN+U that is 0.19 eV wider than parallel spins'. The list leaves out further states, from 0.0 up."]}}